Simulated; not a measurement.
{"formula": "BaIn6", "space_group": "Cmcm", "property": "optical response and colour of a metal", "method": {"name": "r²SCAN", "program": "dft", "known_error": "In our tests on 21 metals, its reflectance near 633 nm missed the measured one by 4 percentage points in the median, but by 19 to 28 in copper, TiN and AuAl₂, and in an earlier test by 38 in VN."}, "notes": ["The spectrum is that of independent particles, without local fields or spin–orbit coupling. The free electrons' damping isn't calculated, but taken as 0.1 eV. The transitions between bands are smeared by 0.1 eV, and their lifetimes, which would smooth peaks and dips, are left out.", "A reflectance is a flat surface's at normal incidence, and the colour is that of its mirror reflection in daylight. They and ε are means over polarisations. The film is free-standing and has that mean ε, and the sunlight is AM1.5G. The sphere is far smaller than the wavelength, and a value for a range is a mean over photon energy.", "The lowest plasmon is taken as the first energy at which ε₁ rises through zero with an ε₂ under 2, or under 5 if that zero is sharp. The strongest peak of energy loss can lie far higher. Over 8 eV ε₁ often grazes zero, so the plasmon can be many eV wide, and another zero could have counted. Its energy hasn't been tested against measurement."], "values": {"unscreened_plasma_energy_of_free_electrons_eV": 3.16, "least_unscreened_plasma_energy_over_polarisations_eV": 2.62, "polarisation_of_plasmon_and_onset": "along a", "lowest_plasmon_eV": 10.77, "interband_onset_eV": null, "reflectance_percent": {"450 nm": 68, "550 nm": 67, "633 nm": 66, "650 nm": 66}, "permittivity_at_633_nm": {"ε1": -8.6, "ε2": 31}, "interband_ε2": {"0.5 eV": 49, "0.75 eV": 49, "1 eV": 57, "1.25 eV": 47, "1.5 eV": 37, "2 eV": 30, "3 eV": 13, "5 eV": 3.3}, "plasmonic_quality_−ε1/ε2_at_633_nm": 0.28, "colour_CIELAB": {"L*": 85, "a*": 0, "b*": -1, "C*": 1}, "sunlight_absorbed_by_an_opaque_piece_percent": 33, "daylight_through_a_10_nm_film_percent": 15, "width_of_hyperbolic_range_eV": 0.0, "absorption_of_a_small_sphere_in_water_um2_per_um3": {"400 to 700 nm": 12, "700 to 1350 nm": 3.2}, "mean_interband_ε2_from_800_to_2500_nm": 48}, "structure": {"cell": {"a": 9.685, "b": 9.634, "c": 9.027}, "sites": [["Ba", "4c", 0, 0.1529, 0.25], ["In", "8f", 0, 0.3708, 0.5913], ["In", "16h", 0.2156, 0.1259, 0.5896]], "relaxed_in": "r²SCAN", "starting_structure": "a calculated one from the Open Quantum Materials Database"}, "ground_state": {"method": "r²SCAN", "program": "dft", "energy_above_hull_meV_per_atom": 38, "magnetic_order": "none"}, "notes_on_the_results": {"notes": ["The free electrons' plasma energy is 3.16 eV (3.5 along a, 3.3 along b and 2.6 along c). The plasmon is given for light polarised along a, where the crystal conducts best. That polarisation's ε₁ first rises through zero at 0.46 eV, but with an ε₂ of 70 that is too damped to count as a plasmon. The lowest zero that is sharp, or has little loss, is the plasmon at 10.77 eV.", "Up to 8 eV, the mean ε₂ of the transitions between bands has a local peak of 58 at 1.0 eV. For light polarised along a, the ε₂ of the transitions between bands is already over 1 at 0.3 eV, the lowest energy that is looked at, so no onset is given. A clear window, in which it stays under 1 just above the plasmon, is looked for only where the plasmon lies under 5 eV.", "At 633 nm, depending on the polarisation, it reflects 67% along a, 69% along b and 63% along c, a contrast of 6 points.", "The absorption of a small sphere of it in water has no strong, clear peak between 0.5 and 5 eV, but rises to 133 μm² per μm³ by 5 eV. The sphere's plasmon needs ε₁ near −3.5 and a small ε₂.", "From 0.99 eV to 1.87 eV, ε₁ is negative for one polarisation and positive for another, and that is the widest of several such stretches. But to count as hyperbolic it has to be larger in size than ε₂ in both, and no such range is 0.05 eV wide. Within that stretch it comes nearest at 1.28 eV, where ε is −20 + 46i along a, −4.9 + 45i along b and 19 + 46i along c.", "The remaining notes are on the crystal's structure and ground state.", "The crystal's relaxation began in space group C2/c with 14 atoms in the primitive cell, and ended within 0.03 Å of the higher symmetry of space group Cmcm."]}, "run_times": {"this_property": ["r²SCAN single point with independent-particle optics (14 atoms, 150 k-points, 124 empty bands, k·p interpolation between the k-points): 96 min on 16 vCPUs (Intel Xeon)."]}}